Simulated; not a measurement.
{"formula": "La3Zn2Sn", "space_group": "P-3m1", "property": "Bader charges", "method": {"name": "r²SCAN, with Bader's analysis of the density", "program": "our DFT code", "known_error": "In our tests on over 100 crystals, our DFT code's and VASP's mean charges of an element differed by 0.01 e in the median, and by about 0.3 e at most, in perchlorates, where our DFT code's match a calculation with all the electrons."}, "notes": ["Sites are numbered by element in the order of the structure's list, and are given only where an element's atoms differ by 0.05 e or more.", "A Bader charge is not an oxidation state: in a salt it's usually smaller, and in an alloy it also counts how the atoms share the space.", "Our own script averages the atoms' charges, and gives any maximum of the density on a bond between two like atoms of a non-metal or metalloid to those atoms.", "Electrons between the atoms, as in an electride, count as an atom's unless the density has a maximum there.", "The values leave out spin–orbit coupling."], "structure": {"cell": {"a": 5.402, "c": 13.413}, "sites": [["La", "2c", 0, 0, 0.2406], ["La", "2d", "1/3", "2/3", 0.0771], ["La", "2d", "1/3", "2/3", 0.5852], ["Zn", "1a", 0, 0, 0], ["Zn", "1b", 0, 0, 0.5], ["Zn", "2d", "1/3", "2/3", 0.8449], ["Sn", "2d", "1/3", "2/3", 0.3314]], "relaxed_in": "r²SCAN", "starting_structure": "a calculated one from the Alexandria database"}, "values": {"mean_charges_e": {"La": 1.19, "Zn": -0.98, "Sn": -1.61}, "charges_of_unlike_sites_e": {"La1": 1.21, "La2": 1.15, "La3": 1.21, "Zn1": -1.14, "Zn2": -0.78, "Zn3": -0.99}, "mean_basin_volumes_Å3": {"La": 25.7, "Zn": 27.2, "Sn": 37.8}}, "ground_state": {"method": "r²SCAN", "program": "our DFT code", "energy_above_hull_meV_per_atom": 70, "magnetic_order": "none"}, "run_times": {"this_property": ["Our DFT code, r²SCAN single point with Bader charges (12 atoms, 243 k-points): 29 s on 4 vCPUs (AMD EPYC)."]}}